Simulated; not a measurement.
{"formula": "MgHg4Te5", "space_group": "I-4m2", "property": "spin–orbit splittings at the band edges", "method": {"name": "r²SCAN with spin–orbit coupling", "program": "dft", "known_error": "In our tests on 11 semiconductors with no atom heavier than tellurium, r²SCAN's split-off energies were typically 5% under the measured ones (in Carrier and Wei, arXiv:cond-mat/0403409), while its gaps are usually too narrow, and its spin splittings have had only one test against measurement (Sakano et al., arXiv:1205.3005)."}, "notes": ["The bands, and so the gap, were made self-consistent with spin–orbit coupling, with no atom moved.", "The remaining notes are on the crystal's structure and ground state.", "With spin–orbit coupling a gap in r²SCAN+rVV10 is usually too narrow, so it needn't be nearer the real one than the gap without."], "caution": "The crystal's structure or ground state is in some doubt; see the notes after the results.", "structure": {"cell": {"a": 4.612, "c": 32.401}, "sites": [["Mg", "2a", 0, 0, 0], ["Hg", "4e", 0, 0, 0.1996], ["Hg", "4e", 0, 0, 0.401], ["Te", "2c", 0, 0.5, 0.25], ["Te", "4f", 0, 0.5, 0.0481], ["Te", "4f", 0, 0.5, 0.6493]], "relaxed_in": "r²SCAN+rVV10", "starting_structure": "a calculated one from the Materials Project"}, "values": {"r²SCAN_gap_without_the_coupling_eV": 0.13, "r²SCAN_gap_with_the_coupling_eV": 0.0}, "ground_state": {"method": "r²SCAN+rVV10", "program": "dft", "energy_above_hull_meV_per_atom": 7, "magnetic_order": "none"}, "notes_on_the_results": {"notes": ["With the coupling any gap is under 0.05 eV in this functional, so there are no band edges to tell of.", "HSE06 with the coupling keeps a gap, of 0.20 eV.", "The remaining notes are on the crystal's structure and ground state.", "In r²SCAN+rVV10, a gap as narrow as this crystal's is often half the real one, or less."]}, "run_times": {"this_property": ["r²SCAN single point, 2 runs (10 atoms): 9 s (25 k-points) and 22 s (128 k-points) on 4 vCPUs (AMD EPYC).", "r²SCAN single point with band energies, 3 runs (10 atoms, 81 k-points): from 16 s (bands at 3 k-points) to 40 s (bands at 53 k-points) on 4 vCPUs (AMD EPYC), summing to 72 s.", "r²SCAN+SOC single point with band energies (10 atoms, 49 k-points, with a search for the band edges over many further k-points): 3.1 min on 16 vCPUs (AMD EPYC).", "Together these used 56 vCPU-minutes."]}}